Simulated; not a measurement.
{"material": "amorphous Bi₆₉Si₁₆Nb₁₅ oxide", "family": "optical oxide films and glasses", "design": {"base": "Bi", "second": "Nb", "second_percent": 15, "third": "Si", "third_percent": 16, "fourth": null, "fourth_percent": 0}, "nominal_atomic_percent": {"Bi": 25.27, "Nb": 5.49, "O": 63.37, "Si": 5.86}, "method": "One cell of this glass, which learned potentials quenched from the melt and DFT then relaxed. One cell's values scatter about the glass's. Springs kept the hot anions from pairing. So fast a quench leaves more disorder than a real glass has, and the composition may really crystallise or unmix. VASP then calculated the cells in r²SCAN+rVV10 at one k-point, without spin. A cell counts as relaxed if no force is over 0.15 eV/Å. A learned potential proposes how the ions follow a strain or a field, and directions in which it slides are pinned. That can leave one cell's modulus a fifth too high. The moduli are Voigt's averages, an upper bound. Neighbours are counted within 1.32 times the cation's usual distance to its three nearest anions, and their means are over the cations. The mean bond length averages each kind of bond's median. The formation energy is from the elements' crystals and molecules, whose runs had their own cutoff and k-meshes, with no correction. The electrons' responses are plain r²SCAN's. ε∞ and the Born charges are from our DFT code, by perturbation theory on a 3×3×3 mesh, and the ions' part of κ from its r²SCAN+rVV10 forces at one k-point. For the charges and the ions' part, our DFT code first relaxed each cell's atoms and volume again, in r²SCAN+rVV10. ε∞, the other values and any relaxed structure shown are of the cells as VASP had relaxed them. The spectrum is VASP's, of independent electrons on a 2×2×2 mesh, with the empty bands raised by HSE06's shift. Tauc's line is fitted where α is 30,000 to 200,000 per cm, and no gap is given where it ends well below the cells' lowest transitions. The index is at 633 nm, from our DFT code's ε∞, with that spectrum's dispersion.", "check_against_measurements": {"summary": "Against measurements on dense films and bulk glasses of oxides and oxynitrides, this method's mean error, and its root-mean-square error in a change, were: density 1% low and 5% (45 cases); Young's modulus 18% low and 21% (29 cases); index 1% high and 3% (34 cases); dielectric constant κ 3% low and 37% (76 cases); Tauc gap 13% low and 23% (31 cases, and 1 with no value). Over amorphous materials of all sorts, they were 1% high and 2% for 50 bond lengths, and 1% high and 13% for 53 coordination numbers. No formation energy or thermal conductivity was compared. Those cases had ε∞, the Born charges and the forces from VASP, so the index and κ with our DFT code's haven't been compared with measurements.", "properties": {"density": {"bar": "met", "least_change_taken_as_resolved": "12%"}, "Young's modulus": {"bar": "missed, with an error in a change of 21% (23% among films), against a bar of 11% and 64% for predicting no change", "least_change_taken_as_resolved": "26%"}, "refractive index": {"bar": "missed, with an error in a change of 4.1% among films, against a bar of 3.5% and 19% for predicting no change", "least_change_taken_as_resolved": "7%"}, "dielectric constant κ": {"bar": "missed, with an error in a change of 37% (45% among films), against a bar of 15% and 90% for predicting no change", "least_change_taken_as_resolved": "57%"}, "Tauc gap": {"bar": "missed, with an error in a change of 23%, against a bar of 9% and 39% for predicting no change", "least_change_taken_as_resolved": "26%"}, "mean bond length": {"bar": "missed, with an error in a change of 2.7% among films, against a bar of 2% and 22% for predicting no change", "least_change_taken_as_resolved": "4%"}, "mean coordination number": {"bar": "missed, with an error in a change of 13% (15% among films), against a bar of 10% and 69% for predicting no change", "least_change_taken_as_resolved": "17%"}}}, "atoms_in_the_cell": {"Bi": 25, "Nb": 5, "O": 62, "Si": 6}, "density_g_per_cm3": 7.05, "youngs_modulus_gpa": null, "mean_coordination": 5.361, "mean_bond_length_angstrom": 2.178, "formation_energy_ev_per_atom": -1.914, "static_dielectric_constant": 27.054, "refractive_index": 2.21, "tauc_gap_ev": 3.339, "bulk_modulus_gpa": null, "shear_modulus_gpa": null, "electronic_dielectric_constant": 4.588, "hse06_gap_between_levels_at_gamma_ev": 3.432, "failures": [], "structure_from_the_learned_potential": {"cubic_cell_side_angstrom": 12.093, "positions_angstrom": {"Bi": [[12.072, 1.318, 8.625], [2.996, 1.252, 11.523], [9.058, 1.504, 11.316], [5.695, 1.066, 9.263], [8.228, 9.988, 10.845], [0.698, 4.779, 11.501], [1.197, 4.876, 4.806], [2.933, 1.967, 6.532], [7.138, 0.643, 4.736], [5.69, 7.855, 7.905], [8.746, 3.584, 3.946], [0.407, 10.687, 11.523], [6.49, 6.921, 11.31], [1.18, 8.228, 2.74], [11.441, 10.055, 5.551], [6.432, 3.798, 0.982], [9.57, 11.147, 2.57], [7.988, 8.518, 4.43], [6.558, 0.045, 1.25], [2.284, 11.765, 3.041], [2.873, 11.033, 8.679], [3.135, 7.765, 10.337], [9.072, 7.372, 7.866], [12.034, 2.048, 1.204], [4.549, 3.335, 3.688]], "Nb": [[4.033, 10.009, 0.55], [3.358, 5.346, 1.231], [8.859, 2.051, 7.576], [11.91, 1.672, 5.197], [3.771, 4.073, 9.395]], "O": [[10.921, 0.729, 12.075], [9.84, 1.689, 9.364], [8.031, 3.517, 8.519], [4.096, 0.287, 7.544], [9.151, 6.8, 4.564], [5.358, 1.301, 3.885], [11.137, 12.05, 4.927], [4.642, 2.511, 10.517], [1.606, 4.474, 1.254], [3.089, 5.526, 8.301], [7.756, 8.333, 6.521], [0.926, 3.181, 6.029], [0.802, 10.209, 3.509], [11.44, 11.515, 7.923], [9.979, 9.139, 11.67], [8.272, 1.656, 3.211], [10.358, 9.215, 7.676], [9.357, 9.012, 2.121], [1.218, 0.779, 6.846], [3.516, 5.593, 2.993], [10.905, 2.658, 4.033], [2.71, 2.768, 8.58], [5.508, 4.04, 8.568], [11.866, 8.433, 1.167], [3.49, 4.387, 5.9], [2.471, 9.846, 11.398], [5.052, 6.672, 9.766], [7.989, 8.222, 9.475], [8.578, 11.663, 0.614], [7.086, 0.467, 10.855], [1.903, 6.405, 6.08], [9.671, 10.938, 9.722], [8.622, 4.532, 1.685], [4.312, 3.334, 1.507], [7.159, 4.995, 10.515], [4.185, 11.879, 10.213], [4.554, 6.814, 6.515], [11.286, 5.486, 5.344], [1.308, 0.34, 1.291], [7.18, 6.011, 8.007], [3.938, 11.909, 0.859], [3.913, 9.098, 8.788], [0.77, 2.705, 11.431], [5.955, 10.203, 0.852], [10.682, 1.953, 6.873], [10.918, 4.354, 0.465], [12.081, 9.685, 9.697], [10.783, 5.669, 2.786], [2.688, 6.923, 0.578], [6.465, 4.025, 3.146], [4.701, 8.486, 11.578], [1.385, 0.116, 10.28], [8.115, 2.538, 5.814], [7.882, 0.581, 7.65], [9.75, 6.778, 0.684], [7.502, 11.187, 3.095], [11.588, 7.844, 4.115], [1.352, 1.322, 4.06], [9.507, 9.969, 4.671], [3.065, 4.674, 11.005], [3.201, 9.526, 2.093], [5.382, 5.616, 0.603]], "Si": [[10.24, 8.321, 0.934], [9.994, 5.319, 1.384], [6.976, 4.69, 8.922], [10.699, 6.482, 4.227], [3.3, 5.808, 6.677], [10.855, 10.281, 8.801]]}}, "structure_relaxed_by_dft": {"cubic_cell_side_angstrom": 11.728, "positions_angstrom": {"Bi": [[0.464, 2.082, 8.967], [2.944, 1.632, 11.639], [9.116, 1.352, 11.358], [5.503, 1.048, 9.158], [7.857, 10.001, 10.452], [11.649, 4.7, 11.338], [1.297, 4.301, 4.289], [3.157, 1.871, 6.214], [6.661, 0.201, 5.04], [5.253, 7.705, 7.441], [9.013, 2.79, 4.479], [0.286, 10.513, 11.15], [6.085, 6.888, 10.866], [1.496, 7.773, 2.14], [11.539, 8.877, 5.144], [6.567, 3.549, 11.548], [9.361, 10.888, 2.812], [7.861, 8.181, 4.196], [6.294, 0.118, 1.445], [2.582, 11.13, 3.003], [2.592, 10.752, 8.361], [2.615, 7.465, 9.721], [8.57, 7.688, 7.672], [0.241, 2.027, 1.933], [4.979, 3.281, 3.14]], "Nb": [[3.977, 9.978, 11.623], [3.141, 5.126, 0.946], [8.977, 1.986, 7.765], [0.11, 1.089, 5.513], [3.794, 4.187, 9.08]], "O": [[10.61, 0.761, 1.012], [10.038, 2.489, 9.39], [8.253, 3.776, 7.91], [4.241, 0.069, 7.349], [9.402, 6.795, 5.362], [5.036, 1.335, 4.081], [11.361, 11.082, 5.292], [4.599, 2.673, 10.456], [1.151, 4.828, 1.275], [3.084, 5.197, 7.594], [7.236, 8.568, 6.28], [1.157, 2.944, 5.92], [1.051, 9.54, 3.459], [10.509, 0.433, 7.831], [9.448, 8.72, 11.096], [8.085, 0.98, 3.6], [8.993, 9.885, 8.301], [9.204, 8.688, 2.041], [1.4, 0.668, 6.948], [3.47, 5.615, 2.627], [10.782, 1.74, 3.787], [3.052, 2.618, 8.304], [5.653, 3.841, 8.354], [11.63, 8.372, 0.78], [3.634, 4.08, 5.23], [2.178, 9.538, 10.598], [4.63, 6.204, 9.336], [7.098, 8.131, 9.296], [8.351, 11.259, 0.822], [6.619, 0.734, 11.074], [1.874, 6.01, 5.388], [9.836, 11.372, 10.234], [7.568, 5.059, 1.091], [3.363, 3.036, 1.651], [7.274, 5.248, 9.905], [4.041, 11.328, 10.115], [4.488, 6.6, 5.807], [10.923, 4.654, 4.686], [1.452, 0.257, 1.436], [6.969, 6.049, 7.404], [4.027, 0.041, 0.97], [3.179, 8.605, 7.942], [0.477, 2.682, 11.179], [5.802, 9.805, 0.324], [10.277, 2.231, 6.203], [10.064, 3.966, 0.989], [11.603, 9.955, 9.011], [9.203, 5.614, 3.032], [2.681, 6.82, 0.257], [6.294, 2.438, 1.651], [4.388, 8.399, 10.535], [1.283, 0.428, 10.012], [7.765, 1.823, 6.087], [7.843, 0.86, 8.614], [9.838, 6.471, 0.64], [7.317, 10.26, 3.532], [11.386, 7.114, 3.655], [1.539, 1.049, 4.145], [9.553, 9.387, 4.651], [2.581, 4.512, 10.462], [2.943, 9.414, 1.455], [4.97, 4.967, 0.191]], "Si": [[9.99, 8.104, 0.767], [9.11, 5.241, 1.448], [7.026, 4.738, 8.365], [10.269, 6.053, 4.217], [3.316, 5.51, 5.987], [10.262, 10.81, 8.696]]}}, "notes_on_the_results": {"why_null": "Values of youngs_modulus_gpa, bulk_modulus_gpa and shear_modulus_gpa that aren't known to be sound are left out."}, "run_times": ["r²SCAN response to a field in our DFT code, 8 runs (98 to 104 atoms): 35 to 45 s each on one H100.", "r²SCAN+rVV10 relaxation in our DFT code, 4 runs (98 to 104 atoms): 116 to 273 s each on 8 vCPUs (AMD EPYC, Intel Xeon).", "r²SCAN+rVV10 force constants in our DFT code, along moves proposed by the learned potential PET-MAD-S 1.6, 4 runs (98 to 104 atoms): 218 to 520 s each on 8 vCPUs (AMD EPYC, Intel Xeon)."]}